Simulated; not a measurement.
{"formula": "Zn2BeO3", "space_group": "Imm2", "property": "point defect", "of": {"defect": "interstitial H"}, "method": {"name": "DD-RSH-CAM supercell at one k-point, with the atoms held where r²SCAN left them after a search in PBEsol, and corrected for its size", "program": "VASP 6.6.1, with our DFT code for the band gap and the permittivities, and pydefect 0.10.1 for the correction", "known_error": "Hydrogen's levels were 0.13 eV from measured ones on average in eight semiconductors, though in wide gaps it came out deep where a shallow state is also seen."}, "notes": ["Charges from +1 to −1 were calculated, in a supercell of 96 atoms whose images lie 10.6 Å apart. There, at one mean-value k-point, away from Γ, VASP relaxed 13 defect structures with PBEsol, and then, with r²SCAN, the best at each charge that the defect held. A relaxation stops, often at its first step in the second functional, once it is predicted to gain under 4 meV more in the first or 8 meV in the second, and that gain is counted. One that runs out of steps may have up to 50 meV left. The size correction (after Kumagai and Oba) uses a static permittivity of 8.0 to 10.5 by axis.", "VASP then ran DD-RSH-CAM on four of the defect's structures and on the perfect cell, with the atoms held. Those are the states that were stable in r²SCAN or might become so, and the hybrid hasn't tested any other charge. The valence-band top is the perfect cell's highest level, moved by r²SCAN's step from its k-point to the true top, and the gap of 5.2 eV is DD-RSH-CAM's by our DFT code. DD-RSH-CAM's share of exact exchange falls from 100% at short range to 26% at long range, which is the inverse of the crystal's electronic permittivity, and is half way between at 0.3 Å.", "Only its likeliest places were calculated, so a lower one may have been missed. Only the nearest neighbours are listed, so longer bonds may be left out.", "In our tests on nine oxides of Zn, Cd or main-group metals, DD-RSH-CAM's gap was always wider than the measured one, by 0.7 eV on average. So this gap may be too wide, and levels may lie nearer one edge or both than is given.", "The remaining notes are on the crystal's structure and ground state.", "The gap of an oxide of Zn, Cd, In or tetravalent Sn in r²SCAN is often half the real one."], "caution": "Some of these results are doubtful; see the notes after them.", "structure": {"cell": {"a": 2.985, "b": 9.104, "c": 4.371}, "sites": [["Zn", "4d", 0, 0.3382, 0], ["Be", "2a", 0, 0, 0.0028], ["O", "2b", 0, 0.5, 0.298], ["O", "4d", 0, 0.1483, 0.2114]], "relaxed_in": "r²SCAN", "starting_structure": "a calculated one from the Alexandria database"}, "values": {"host_band_gap_eV": 5.16, "stable_charges": [1, -1], "further_charges_may_be_stable": true, "transition_levels": [{"charges": "+1/-1", "above_valence_band_eV": 5.02, "below_conduction_band_eV": 0.14}]}, "ground_state": {"method": "r²SCAN", "program": "our DFT code", "energy_above_hull_meV_per_atom": 64, "magnetic_order": "none"}, "notes_on_the_results": {"notes": ["As the Fermi level rises through the gap, the defect's charge goes from +1 to −1. (+1/−1) lies 5.02 eV above the valence-band top and 0.14 eV below the conduction-band bottom. It takes more than one electron at once, but there the charge 0 lies 0.08 eV higher by a hydrogen-like estimate, so near that a negative U isn't shown.", "Counting from the valence-band top, the study from r²SCAN's energies, in HSE06's gap of 3.6 eV, has (+1/0) shallow, about 0.055 eV from the conduction-band bottom by a hydrogen-like model.", "At a charge of +1, it has 1 O at 0.98 Å. At a charge of −1, it has 3 Zn at 1.67 to 1.83 Å and 1 Be at 1.97 Å.", "A charge of 0 came out stable in r²SCAN, and here its energy is only an estimate, so the level that skips it may be false."]}, "run_times": {"this_property": ["Our DFT code, r²SCAN DFPT permittivity and Born charges with their ground state (6 atoms, 243 k-points, further k-points of its own for the field's response): 22 s on 4 vCPUs (AMD EPYC).", "Our DFT code, RPA@r²SCAN dielectric matrix at one q-point with its ground state (6 atoms, 9 k-points, 533 empty bands, 150 eV screening cutoff): 8 s on 4 vCPUs (AMD EPYC).", "Our DFT code, DD-RSH-CAM single point (6 atoms, 144 k-points): 9 s on 16 vCPUs (AMD EPYC).", "Our DFT code, r²SCAN single point (6 atoms, 144 k-points): 5 s on 4 vCPUs (Intel Xeon 6975P-C).", "Our DFT code, HSE06 single point (6 atoms, 144 k-points): 10 s on 16 vCPUs (AMD EPYC).", "Our DFT code, r²SCAN single point with band energies (6 atoms, 384 k-points, bands at 4 k-points): 4 s on 4 vCPUs (AMD EPYC).", "Our DFT code, r²SCAN DFPT Γ-point phonons, permittivity and Born charges with their ground state (6 atoms, 243 k-points, further k-points of its own for the field's response): 36 s on 4 vCPUs (Intel Xeon 6975P-C).", "pydefect, finite-size charge corrections, 15 runs: 2 to 3 s each on 4 vCPUs (AMD EPYC), summing to 39 s.", "Its runs, timed or not, include those on the perfect crystal, and the semilocal search for the defect's structures."]}}